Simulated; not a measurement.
{"formula": "V2CrPd9", "space_group": "P4/mmm", "property": "plasma frequency and Fermi velocity", "method": {"name": "r²SCAN", "program": "The DFT code and BoltzTraP2 26.3.1", "known_error": "In our tests on 28 metals, its plasma frequencies missed the measured ones by 13% in the median and were mostly too high, most of all in the magnets Fe and FeSn, at 1.7 and 2.6 times the measured."}, "notes": ["The sums over the Fermi surface are at 300 K, without spin–orbit coupling. The plasma frequency is Drude's, unscreened. All electrons are taken to have one mean free path λ, which isn't calculated. Correlations that make electrons heavier are left out.", "These are the figures of the magnetic order that is given, and can change much with that order.", "The remaining notes are on the crystal's structure and ground state.", "r²SCAN can give a metal moments that are too large, or that the real one lacks, and can choose the wrong order."], "caution": "Some of these results are doubtful; see the notes after them.", "values": {"plasma_frequency_eV": 3.44, "rms_fermi_velocity_1e5_m_per_s": 2.68, "resistivity_times_mean_free_path_1e-16_ohm_m2": 12.6, "lowest_plasma_frequency_eV": 2.6, "highest_plasma_frequency_eV": 3.79, "resistivity_times_mean_free_path_along_best_axis_1e-16_ohm_m2": 10.6, "resistivity_times_mean_free_path_along_worst_axis_1e-16_ohm_m2": 20.0}, "structure": {"cell": {"a": 3.874, "c": 11.723}, "sites": [["V", "2g", 0, 0, 0.3296], ["Cr", "1a", 0, 0, 0], ["Pd", "1c", 0.5, 0.5, 0], ["Pd", "2e", 0, 0.5, 0.5], ["Pd", "2h", 0.5, 0.5, 0.3356], ["Pd", "4i", 0, 0.5, 0.1705]], "relaxed_in": "r²SCAN", "starting_structure": "a calculated one from the Alexandria database"}, "ground_state": {"method": "r²SCAN", "program": "dft", "energy_above_hull_meV_per_atom": 0, "magnetic_order": "antiferromagnetic"}, "notes_on_the_results": {"notes": ["The plasma frequency is 3.79 eV in the ab plane and 2.60 along c, with a root mean square of 3.44. On their own k-mesh, these sums have 0.92 states per eV and atom at the Fermi level.", "The resistivity times λ is 10.6 × 10⁻¹⁶ Ω m² in the ab plane and 20.0 along c, with a harmonic mean of 12.6.", "A check of the slopes at some points suggests that the interpolation makes the plasma frequency about 4% too low."]}, "run_times": {"this_property": ["r²SCAN single point with band energies, 74 runs (24 atoms, 243 k-points, spin-polarised): from 50 s (bands at 65 k-points) to 2.6 min (bands at 199 k-points) on 16 vCPUs (AMD EPYC), summing to 2.3 h.", "BoltzTraP2, band interpolation and Boltzmann transport, 6 runs (24 atoms, 40 bands): from 6 s (157 irreducible k-points) to 96 s (2,669 irreducible k-points) on 4 vCPUs, summing to 2.4 min.", "BoltzTraP2, band interpolation and Boltzmann transport (24 atoms, 40 bands, 7,560 irreducible k-points): 7.1 min on 32 vCPUs (AMD EPYC).", "Together these used 41 vCPU-hours."]}}